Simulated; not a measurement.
{"series": "Sb on Si in Si₃Ge", "what_changes": "the dopant's concentration, and with it the shape of its ordered array", "about": "These values are gathered from the members' own records, and the series may have further members that aren't given here. A pair of members is compared in the methods that have both. The methods disagree on it if two put it in opposite orders, each by more than any stated margin, and it's otherwise too close to tell if one is within that margin. Signs are counted likewise. A percentage is null where the mean size is within the margin. Agreement between methods doesn't show that they're right.", "quantities": [{"quantity": "free electrons for each dopant, with holes negative", "methods_and_checks": ["Plane-wave PAW calculations in VASP 6.6.1 (our patched build) of ordered supercells with the undoped lattice, on r²SCAN's structures (with rVV10 in a layered host), with no spin–orbit coupling. Our own script unfolds their bands onto the host's."], "members": [{"member": "0.521% of the Si sites (1.9×10²⁰ cm⁻³)", "note": "It takes the site Si 2g, beside 2 Si and 2 Ge. Another site or form lies close, and the other methods might prefer it.", "r²SCAN": 1.0, "TASK": 1.0, "LAK": 1.0}, {"member": "0.694% of the Si sites (2.5×10²⁰ cm⁻³)", "note": "It takes the site Si 2g, beside 2 Si and 2 Ge. Another site or form lies close, and the other methods might prefer it.", "r²SCAN": 1.0, "TASK": 1.0, "LAK": 1.0}, {"member": "1.04% of the Si sites (3.8×10²⁰ cm⁻³)", "note": "It takes the site Si 2g, beside 2 Si and 2 Ge. Another site or form lies close, and the other methods might prefer it.", "HSE06": 1.0, "r²SCAN": 1.0, "TASK": 1.0, "LAK": 1.0}, {"member": "2.08% of the Si sites (7.5×10²⁰ cm⁻³)", "note": "It takes the site Si 2g, beside 2 Si and 2 Ge. Another site or form lies close, and the other methods might prefer it.", "HSE06": 1.0, "r²SCAN": 1.0, "TASK": 1.0, "LAK": 1.0}, {"member": "4.17% of the Si sites (1.5×10²¹ cm⁻³)", "note": "It takes the site Si 2g, beside 2 Si and 2 Ge. Another site or form lies close, and the other methods might prefer it.", "HSE06": 1.0, "r²SCAN": 1.0, "TASK": 1.0, "LAK": 1.0}], "agreement": {"margin": 0.15, "all methods": {"on_each_member's_sign": {"agree": 5, "disagree": 0}, "on_each_pair's_order": {"agree": 0, "disagree": 0, "too_close_to_tell": 10}}, "TASK against r²SCAN": {"on_each_member's_sign": {"agree": 5, "disagree": 0}, "on_each_pair's_order": {"agree": 0, "disagree": 0, "too_close_to_tell": 10}, "mean_difference": 0.0, "mean_absolute_difference_as_percent_of_the_mean_size": 0.0, "mean_absolute_difference_in_changes_between_members_as_percent_of_their_mean_size": null}, "LAK against r²SCAN": {"on_each_member's_sign": {"agree": 5, "disagree": 0}, "on_each_pair's_order": {"agree": 0, "disagree": 0, "too_close_to_tell": 10}, "mean_difference": 0.0, "mean_absolute_difference_as_percent_of_the_mean_size": 0.0, "mean_absolute_difference_in_changes_between_members_as_percent_of_their_mean_size": null}, "HSE06 against r²SCAN": {"on_each_member's_sign": {"agree": 3, "disagree": 0}, "on_each_pair's_order": {"agree": 0, "disagree": 0, "too_close_to_tell": 3}, "mean_difference": 0.0, "mean_absolute_difference_as_percent_of_the_mean_size": 0.0, "mean_absolute_difference_in_changes_between_members_as_percent_of_their_mean_size": null}}}, {"quantity": "the change in the gap between the host's band edges, at the undoped lattice, in eV", "methods_and_checks": ["Plane-wave PAW calculations in VASP 6.6.1 (our patched build) of ordered supercells with the undoped lattice, on r²SCAN's structures (with rVV10 in a layered host), with no spin–orbit coupling. Our own script unfolds their bands onto the host's. None of these functionals has the carriers' dynamical screening, which narrows a real doped crystal's gap, and only the hybrid has part of their exchange. The gap's narrowing by carriers missed our check: for Si in β-Ga₂O₃ and Zn in GaAs, HSE06 gave only about 12% of that inferred from measurements, and the meta-GGAs about 5%. For 11 isovalent dopants in tetrahedral hosts and In₂O₃, HSE06's change of gap, with the lattice free, always had the measured sign, and a median error of 0.02 eV, or 18% (15 to 34% in the meta-GGAs). It missed our check on the differences between one host's dopants. The array's shape matters. For 147 dopants in two shapes of cell, scaled to one concentration, r²SCAN's change of gap differed by a median of 0.012 eV (28% of it), and for one in ten by over 0.04 eV, or more than its own size. The edges are the host's own, at Γ and at M, and each is the mean of any states that the dopant splits, at one k-point of the cell. Its own states, a split-off one or another valley may lie further into the gap."], "members": [{"member": "0.521% of the Si sites (1.9×10²⁰ cm⁻³)", "note": "It takes the site Si 2g, beside 2 Si and 2 Ge. Another site or form lies close, and the other methods might prefer it.", "r²SCAN": -0.012, "TASK": -0.022, "LAK": -0.014}, {"member": "0.694% of the Si sites (2.5×10²⁰ cm⁻³)", "note": "It takes the site Si 2g, beside 2 Si and 2 Ge. Another site or form lies close, and the other methods might prefer it.", "r²SCAN": -0.013, "TASK": -0.024, "LAK": -0.015}, {"member": "1.04% of the Si sites (3.8×10²⁰ cm⁻³)", "note": "It takes the site Si 2g, beside 2 Si and 2 Ge. Another site or form lies close, and the other methods might prefer it.", "HSE06": -0.034, "r²SCAN": -0.015, "TASK": -0.03, "LAK": -0.018}, {"member": "2.08% of the Si sites (7.5×10²⁰ cm⁻³)", "note": "It takes the site Si 2g, beside 2 Si and 2 Ge. Another site or form lies close, and the other methods might prefer it.", "HSE06": -0.046, "r²SCAN": -0.009, "TASK": -0.031, "LAK": -0.015}, {"member": "4.17% of the Si sites (1.5×10²¹ cm⁻³)", "note": "It takes the site Si 2g, beside 2 Si and 2 Ge. Another site or form lies close, and the other methods might prefer it.", "HSE06": -0.069, "r²SCAN": -0.011, "TASK": -0.046, "LAK": -0.031}], "agreement": {"margin": 0.01, "all methods": {"on_each_member's_sign": {"agree": 4, "disagree": 0, "too_close_to_tell": 1}, "on_each_pair's_order": {"agree": 0, "disagree": 0, "too_close_to_tell": 10}}, "TASK against r²SCAN": {"on_each_member's_sign": {"agree": 4, "disagree": 0, "too_close_to_tell": 1}, "on_each_pair's_order": {"agree": 0, "disagree": 0, "too_close_to_tell": 10}, "mean_difference": -0.0186, "mean_absolute_difference_as_percent_of_the_mean_size": 155.0, "mean_absolute_difference_in_changes_between_members_as_percent_of_their_mean_size": null}, "LAK against r²SCAN": {"on_each_member's_sign": {"agree": 4, "disagree": 0, "too_close_to_tell": 1}, "on_each_pair's_order": {"agree": 0, "disagree": 0, "too_close_to_tell": 10}, "mean_difference": -0.0066, "mean_absolute_difference_as_percent_of_the_mean_size": 55.0, "mean_absolute_difference_in_changes_between_members_as_percent_of_their_mean_size": null}, "HSE06 against r²SCAN": {"on_each_member's_sign": {"agree": 2, "disagree": 0, "too_close_to_tell": 1}, "on_each_pair's_order": {"agree": 0, "disagree": 0, "too_close_to_tell": 3}, "mean_difference": -0.038, "mean_absolute_difference_as_percent_of_the_mean_size": 325.7, "mean_absolute_difference_in_changes_between_members_as_percent_of_their_mean_size": null}}}, {"quantity": "the Fermi level's depth into the conduction band, in eV", "methods_and_checks": ["Plane-wave PAW calculations in VASP 6.6.1 (our patched build) of ordered supercells with the undoped lattice, on r²SCAN's structures (with rVV10 in a layered host), with no spin–orbit coupling. Our own script unfolds their bands onto the host's. The rise of the absorption edge, or of the Fermi level over the valence edge, missed our check: for 10 donors in oxides and GaN, HSE06's was always above the measured one, by a median of 0.24 eV, or 82%, and the meta-GGAs' by 0.23 to 0.29 eV. It had the right order in 39 of the 41 pairs of one lab's samples that differ by over 0.05 eV. Between two shapes of cell, for 120 donors and acceptors in r²SCAN, the dopant's effect on the Fermi level differed by a median of 0.006 eV (2% of its depth), and for one in ten by over 0.04 eV (9%). Its effect on the mass differed by under 4% of the mass for nine in ten."], "members": [{"member": "0.521% of the Si sites (1.9×10²⁰ cm⁻³)", "note": "It takes the site Si 2g, beside 2 Si and 2 Ge. Another site or form lies close, and the other methods might prefer it.", "r²SCAN": 0.225, "TASK": 0.269, "LAK": 0.2}, {"member": "0.694% of the Si sites (2.5×10²⁰ cm⁻³)", "note": "It takes the site Si 2g, beside 2 Si and 2 Ge. Another site or form lies close, and the other methods might prefer it.", "r²SCAN": 0.254, "TASK": 0.3, "LAK": 0.227}, {"member": "1.04% of the Si sites (3.8×10²⁰ cm⁻³)", "note": "It takes the site Si 2g, beside 2 Si and 2 Ge. Another site or form lies close, and the other methods might prefer it.", "HSE06": 0.301, "r²SCAN": 0.298, "TASK": 0.349, "LAK": 0.267}, {"member": "2.08% of the Si sites (7.5×10²⁰ cm⁻³)", "note": "It takes the site Si 2g, beside 2 Si and 2 Ge. Another site or form lies close, and the other methods might prefer it.", "HSE06": 0.402, "r²SCAN": 0.392, "TASK": 0.455, "LAK": 0.355}, {"member": "4.17% of the Si sites (1.5×10²¹ cm⁻³)", "note": "It takes the site Si 2g, beside 2 Si and 2 Ge. Another site or form lies close, and the other methods might prefer it.", "HSE06": 0.534, "r²SCAN": 0.516, "TASK": 0.595, "LAK": 0.482}], "agreement": {"margin": 0.03, "all methods": {"on_each_member's_sign": {"agree": 5, "disagree": 0}, "on_each_pair's_order": {"agree": 9, "disagree": 0, "too_close_to_tell": 1}}, "TASK against r²SCAN": {"on_each_member's_sign": {"agree": 5, "disagree": 0}, "on_each_pair's_order": {"agree": 9, "disagree": 0, "too_close_to_tell": 1}, "mean_difference": 0.0566, "mean_absolute_difference_as_percent_of_the_mean_size": 16.8, "mean_absolute_difference_in_changes_between_members_as_percent_of_their_mean_size": 12.1}, "LAK against r²SCAN": {"on_each_member's_sign": {"agree": 5, "disagree": 0}, "on_each_pair's_order": {"agree": 9, "disagree": 0, "too_close_to_tell": 1}, "mean_difference": -0.0308, "mean_absolute_difference_as_percent_of_the_mean_size": 9.1, "mean_absolute_difference_in_changes_between_members_as_percent_of_their_mean_size": 4.3}, "HSE06 against r²SCAN": {"on_each_member's_sign": {"agree": 3, "disagree": 0}, "on_each_pair's_order": {"agree": 3, "disagree": 0}, "mean_difference": 0.0103, "mean_absolute_difference_as_percent_of_the_mean_size": 2.6, "mean_absolute_difference_in_changes_between_members_as_percent_of_their_mean_size": 6.9}}}, {"quantity": "the electrons' optical mass, in free electron masses", "methods_and_checks": ["Plane-wave PAW calculations in VASP 6.6.1 (our patched build) of ordered supercells with the undoped lattice, on r²SCAN's structures (with rVV10 in a layered host), with no spin–orbit coupling. Our own script unfolds their bands onto the host's. The masses missed our check against measured plasma energies: for 10 pairs of host and dopant, HSE06's median error was 32%, and the meta-GGAs' 19 to 34%. In HSE06, Mo in In₂O₃ got no mass, and counts as a miss. P in Ge was within 1%, Sn in In₂O₃ about 10% too light, C in GaAs 45% too heavy, and Nb in SrTiO₃ 65% too light. Two labs' masses for Al in ZnO themselves differ by a factor of 1.8. Between two shapes of cell, for 120 donors and acceptors in r²SCAN, the dopant's effect on the Fermi level differed by a median of 0.006 eV (2% of its depth), and for one in ten by over 0.04 eV (9%). Its effect on the mass differed by under 4% of the mass for nine in ten."], "members": [{"member": "0.521% of the Si sites (1.9×10²⁰ cm⁻³)", "note": "It takes the site Si 2g, beside 2 Si and 2 Ge. Another site or form lies close, and the other methods might prefer it.", "r²SCAN": 0.452, "TASK": 0.448, "LAK": 0.446}, {"member": "0.694% of the Si sites (2.5×10²⁰ cm⁻³)", "note": "It takes the site Si 2g, beside 2 Si and 2 Ge. Another site or form lies close, and the other methods might prefer it.", "r²SCAN": 0.431, "TASK": 0.443, "LAK": 0.445}, {"member": "1.04% of the Si sites (3.8×10²⁰ cm⁻³)", "note": "It takes the site Si 2g, beside 2 Si and 2 Ge. Another site or form lies close, and the other methods might prefer it.", "HSE06": 0.418, "r²SCAN": 0.432, "TASK": 0.432, "LAK": 0.44}, {"member": "2.08% of the Si sites (7.5×10²⁰ cm⁻³)", "note": "It takes the site Si 2g, beside 2 Si and 2 Ge. Another site or form lies close, and the other methods might prefer it.", "HSE06": 0.428, "r²SCAN": 0.444, "TASK": 0.434, "LAK": 0.456}, {"member": "4.17% of the Si sites (1.5×10²¹ cm⁻³)", "note": "It takes the site Si 2g, beside 2 Si and 2 Ge. Another site or form lies close, and the other methods might prefer it.", "HSE06": 0.441, "r²SCAN": 0.464, "TASK": 0.457, "LAK": 0.477}], "agreement": {"margin": 0.04, "all methods": {"on_each_member's_sign": {"agree": 5, "disagree": 0}, "on_each_pair's_order": {"agree": 0, "disagree": 0, "too_close_to_tell": 10}}, "TASK against r²SCAN": {"on_each_member's_sign": {"agree": 5, "disagree": 0}, "on_each_pair's_order": {"agree": 0, "disagree": 0, "too_close_to_tell": 10}, "mean_difference": -0.0018, "mean_absolute_difference_as_percent_of_the_mean_size": 1.5, "mean_absolute_difference_in_changes_between_members_as_percent_of_their_mean_size": null}, "LAK against r²SCAN": {"on_each_member's_sign": {"agree": 5, "disagree": 0}, "on_each_pair's_order": {"agree": 0, "disagree": 0, "too_close_to_tell": 10}, "mean_difference": 0.0082, "mean_absolute_difference_as_percent_of_the_mean_size": 2.4, "mean_absolute_difference_in_changes_between_members_as_percent_of_their_mean_size": null}, "HSE06 against r²SCAN": {"on_each_member's_sign": {"agree": 3, "disagree": 0}, "on_each_pair's_order": {"agree": 0, "disagree": 0, "too_close_to_tell": 3}, "mean_difference": -0.0177, "mean_absolute_difference_as_percent_of_the_mean_size": 4.0, "mean_absolute_difference_in_changes_between_members_as_percent_of_their_mean_size": null}}}, {"quantity": "the electrons' optical mass over that of the undoped host's rigid bands with as many, less one, in %", "methods_and_checks": ["Plane-wave PAW calculations in VASP 6.6.1 (our patched build) of ordered supercells with the undoped lattice, on r²SCAN's structures (with rVV10 in a layered host), with no spin–orbit coupling. Our own script unfolds their bands onto the host's. Between two shapes of cell, for 120 donors and acceptors in r²SCAN, the dopant's effect on the Fermi level differed by a median of 0.006 eV (2% of its depth), and for one in ten by over 0.04 eV (9%). Its effect on the mass differed by under 4% of the mass for nine in ten."], "members": [{"member": "0.521% of the Si sites (1.9×10²⁰ cm⁻³)", "note": "It takes the site Si 2g, beside 2 Si and 2 Ge. Another site or form lies close, and the other methods might prefer it.", "r²SCAN": 1.0, "TASK": 0.0, "LAK": 1.0}, {"member": "0.694% of the Si sites (2.5×10²⁰ cm⁻³)", "note": "It takes the site Si 2g, beside 2 Si and 2 Ge. Another site or form lies close, and the other methods might prefer it.", "r²SCAN": -1.0, "TASK": -1.0, "LAK": -1.0}, {"member": "1.04% of the Si sites (3.8×10²⁰ cm⁻³)", "note": "It takes the site Si 2g, beside 2 Si and 2 Ge. Another site or form lies close, and the other methods might prefer it.", "HSE06": 0.0, "r²SCAN": 0.0, "TASK": 0.0, "LAK": 1.0}, {"member": "2.08% of the Si sites (7.5×10²⁰ cm⁻³)", "note": "It takes the site Si 2g, beside 2 Si and 2 Ge. Another site or form lies close, and the other methods might prefer it.", "HSE06": -1.0, "r²SCAN": 0.0, "TASK": 0.0, "LAK": 1.0}, {"member": "4.17% of the Si sites (1.5×10²¹ cm⁻³)", "note": "It takes the site Si 2g, beside 2 Si and 2 Ge. Another site or form lies close, and the other methods might prefer it.", "HSE06": -1.0, "r²SCAN": 1.0, "TASK": 1.0, "LAK": 1.0}], "agreement": {"margin": 8.0, "all methods": {"on_each_member's_sign": {"agree": 0, "disagree": 0, "too_close_to_tell": 5}, "on_each_pair's_order": {"agree": 0, "disagree": 0, "too_close_to_tell": 10}}, "TASK against r²SCAN": {"on_each_member's_sign": {"agree": 0, "disagree": 0, "too_close_to_tell": 5}, "on_each_pair's_order": {"agree": 0, "disagree": 0, "too_close_to_tell": 10}, "mean_difference": -0.2, "mean_absolute_difference_as_percent_of_the_mean_size": null, "mean_absolute_difference_in_changes_between_members_as_percent_of_their_mean_size": null}, "LAK against r²SCAN": {"on_each_member's_sign": {"agree": 0, "disagree": 0, "too_close_to_tell": 5}, "on_each_pair's_order": {"agree": 0, "disagree": 0, "too_close_to_tell": 10}, "mean_difference": 0.4, "mean_absolute_difference_as_percent_of_the_mean_size": null, "mean_absolute_difference_in_changes_between_members_as_percent_of_their_mean_size": null}, "HSE06 against r²SCAN": {"on_each_member's_sign": {"agree": 0, "disagree": 0, "too_close_to_tell": 3}, "on_each_pair's_order": {"agree": 0, "disagree": 0, "too_close_to_tell": 3}, "mean_difference": -1.0, "mean_absolute_difference_as_percent_of_the_mean_size": null, "mean_absolute_difference_in_changes_between_members_as_percent_of_their_mean_size": null}}}, {"quantity": "the change in the gap once the lattice is free, in eV", "methods_and_checks": ["Plane-wave PAW calculations in VASP 6.6.1 (our patched build) of ordered supercells with the undoped lattice, on r²SCAN's structures (with rVV10 in a layered host), with no spin–orbit coupling. Our own script unfolds their bands onto the host's. None of these functionals has the carriers' dynamical screening, which narrows a real doped crystal's gap, and only the hybrid has part of their exchange. The gap's narrowing by carriers missed our check: for Si in β-Ga₂O₃ and Zn in GaAs, HSE06 gave only about 12% of that inferred from measurements, and the meta-GGAs about 5%. For 11 isovalent dopants in tetrahedral hosts and In₂O₃, HSE06's change of gap, with the lattice free, always had the measured sign, and a median error of 0.02 eV, or 18% (15 to 34% in the meta-GGAs). It missed our check on the differences between one host's dopants. The array's shape matters. For 147 dopants in two shapes of cell, scaled to one concentration, r²SCAN's change of gap differed by a median of 0.012 eV (28% of it), and for one in ten by over 0.04 eV, or more than its own size. The edges are the host's own, at Γ and at M, and each is the mean of any states that the dopant splits, at one k-point of the cell. Its own states, a split-off one or another valley may lie further into the gap. To that is added the undoped host's change of gap, in r²SCAN, under the strain that would free the doped cell."], "members": [{"member": "1.04% of the Si sites (3.8×10²⁰ cm⁻³)", "note": "It takes the site Si 2g, beside 2 Si and 2 Ge. Another site or form lies close, and the other methods might prefer it.", "HSE06": -0.033, "r²SCAN": -0.014, "TASK": -0.029, "LAK": -0.017}, {"member": "2.08% of the Si sites (7.5×10²⁰ cm⁻³)", "note": "It takes the site Si 2g, beside 2 Si and 2 Ge. Another site or form lies close, and the other methods might prefer it.", "HSE06": -0.037, "r²SCAN": 0.0, "TASK": -0.021, "LAK": -0.006}, {"member": "4.17% of the Si sites (1.5×10²¹ cm⁻³)", "note": "It takes the site Si 2g, beside 2 Si and 2 Ge. Another site or form lies close, and the other methods might prefer it.", "HSE06": -0.041, "r²SCAN": 0.017, "TASK": -0.017, "LAK": -0.002}], "agreement": {"margin": 0.01, "all methods": {"on_each_member's_sign": {"agree": 1, "disagree": 1, "too_close_to_tell": 1}, "on_each_pair's_order": {"agree": 0, "disagree": 0, "too_close_to_tell": 3}}, "r²SCAN against HSE06": {"on_each_member's_sign": {"agree": 1, "disagree": 1, "too_close_to_tell": 1}, "on_each_pair's_order": {"agree": 0, "disagree": 0, "too_close_to_tell": 3}, "mean_difference": 0.038, "mean_absolute_difference_as_percent_of_the_mean_size": 102.7, "mean_absolute_difference_in_changes_between_members_as_percent_of_their_mean_size": null}, "TASK against HSE06": {"on_each_member's_sign": {"agree": 3, "disagree": 0}, "on_each_pair's_order": {"agree": 0, "disagree": 0, "too_close_to_tell": 3}, "mean_difference": 0.0147, "mean_absolute_difference_as_percent_of_the_mean_size": 39.6, "mean_absolute_difference_in_changes_between_members_as_percent_of_their_mean_size": null}, "LAK against HSE06": {"on_each_member's_sign": {"agree": 1, "disagree": 0, "too_close_to_tell": 2}, "on_each_pair's_order": {"agree": 0, "disagree": 0, "too_close_to_tell": 3}, "mean_difference": 0.0287, "mean_absolute_difference_as_percent_of_the_mean_size": 77.5, "mean_absolute_difference_in_changes_between_members_as_percent_of_their_mean_size": null}}}, {"quantity": "the lattice's mean linear strain over the dopants' density, in Å³", "methods_and_checks": ["r²SCAN in VASP 6.6.1 (our patched build): the stress of an ordered supercell, relaxed at the undoped lattice, over the host's stiffness. Against measured lattices, for 17 dopants in Si, Ge, diamond, GaAs, GaSb and two oxides, the median error in the strain over the dopants' density was 0.25 Å³, or 9%, with every sign right, which passed our check. In those oxides, Nb's in SrTiO₃ was 1% too large, and Sn's in In₂O₃ 37% too small. It has no layered host. "], "members": [{"member": "1.04% of the Si sites (3.8×10²⁰ cm⁻³)", "note": "It takes the site Si 2g, beside 2 Si and 2 Ge. Another site or form lies close, and the other methods might prefer it.", "r²SCAN": 3.35}, {"member": "2.08% of the Si sites (7.5×10²⁰ cm⁻³)", "note": "It takes the site Si 2g, beside 2 Si and 2 Ge. Another site or form lies close, and the other methods might prefer it.", "r²SCAN": 3.38}, {"member": "4.17% of the Si sites (1.5×10²¹ cm⁻³)", "note": "It takes the site Si 2g, beside 2 Si and 2 Ge. Another site or form lies close, and the other methods might prefer it.", "r²SCAN": 3.46}]}]}